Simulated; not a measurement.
{"material": "amorphous In₅₁Sn₃₂Ga₁₇ oxide", "family": "amorphous oxide semiconductors", "design": {"base": "In", "second": "Sn", "second_percent": 32, "third": "Ga", "third_percent": 17, "fourth": null, "fourth_percent": 0}, "nominal_atomic_percent": {"Ga": 6.39, "In": 19.17, "O": 62.41, "Sn": 12.03}, "method": "One cell of this glass, which learned potentials quenched from the melt and DFT then relaxed. One cell's values scatter about the glass's. Springs kept the hot anions from pairing. So fast a quench leaves more disorder than a real glass has, and the composition may really crystallise or unmix. VASP then calculated the cells in r²SCAN+rVV10 at one k-point, without spin. A cell counts as relaxed if no force is over 0.15 eV/Å. A learned potential proposes how the ions follow a strain or a field, and directions in which it slides are pinned. That can leave one cell's modulus a fifth too high. The moduli are Voigt's averages, an upper bound. Neighbours are counted within 1.32 times the cation's usual distance to its three nearest anions, and their means are over the cations. The mean bond length averages each kind of bond's median. The formation energy is from the elements' crystals and molecules, whose runs had their own cutoff and k-meshes, with no correction. The electrons' responses are plain r²SCAN's. The spectrum is of independent electrons on a finer mesh, with the empty bands raised by HSE06's shift. Tauc's line is fitted where α is 30,000 to 200,000 per cm, and no gap is given where it ends well below the cells' lowest transitions. The index is at 633 nm, from ε∞ in a finite field, with that spectrum's dispersion.", "check_against_measurements": {"summary": "Against measurements on dense films and bulk glasses of oxides and oxynitrides, this method's mean error, and its root-mean-square error in a change, were: density 1% low and 5% (45 cases); Young's modulus 18% low and 21% (29 cases); index 1% high and 3% (34 cases); dielectric constant κ 3% low and 37% (76 cases); Tauc gap 13% low and 23% (31 cases, and 1 with no value). Over amorphous materials of all sorts, they were 1% high and 2% for 50 bond lengths, and 1% high and 13% for 53 coordination numbers. No formation energy or thermal conductivity was compared.", "properties": {"density": {"bar": "met", "least_change_taken_as_resolved": "12%"}, "Young's modulus": {"bar": "missed, with an error in a change of 21% (23% among films), against a bar of 11% and 64% for predicting no change", "least_change_taken_as_resolved": "26%"}, "refractive index": {"bar": "missed, with an error in a change of 4.1% among films, against a bar of 3.5% and 19% for predicting no change", "least_change_taken_as_resolved": "7%"}, "dielectric constant κ": {"bar": "missed, with an error in a change of 37% (45% among films), against a bar of 15% and 90% for predicting no change", "least_change_taken_as_resolved": "57%"}, "mean bond length": {"bar": "missed, with an error in a change of 2.7% among films, against a bar of 2% and 22% for predicting no change", "least_change_taken_as_resolved": "4%"}, "mean coordination number": {"bar": "missed, with an error in a change of 13% (15% among films), against a bar of 10% and 69% for predicting no change", "least_change_taken_as_resolved": "17%"}}}, "atoms_in_the_cell": {"Ga": 6, "In": 20, "O": 63, "Sn": 12}, "density_g_per_cm3": 6.532, "youngs_modulus_gpa": 108.978, "mean_coordination": 5.553, "mean_bond_length_angstrom": 2.085, "formation_energy_ev_per_atom": -1.818, "bulk_modulus_gpa": 95.746, "shear_modulus_gpa": 41.585, "failures": [], "structure_from_the_learned_potential": {"cubic_cell_side_angstrom": 10.946, "positions_angstrom": {"Ga": [[1.351, 2.265, 8.986], [0.911, 10.579, 10.063], [9.906, 7.914, 5.951], [9.629, 1.564, 3.624], [3.819, 0.34, 1.117], [5.284, 1.293, 6.86]], "In": [[10.437, 2.932, 0.906], [3.585, 9.801, 8.832], [3.859, 8.147, 2.871], [9.275, 3.383, 6.846], [6.737, 5.537, 6.418], [2.4, 7.526, 6.368], [5.761, 5.164, 1.262], [0.947, 10.765, 2.212], [3.985, 5.148, 4.125], [5.672, 8.824, 6.425], [2.419, 5.579, 0.655], [4.6, 2.334, 9.943], [0.629, 10.826, 6.952], [7.796, 4.37, 9.625], [6.072, 10.654, 3.481], [9.043, 0.848, 9.595], [8.54, 8.756, 8.86], [6.488, 2.817, 4.602], [6.052, 9.847, 0.278], [7.223, 7.41, 3.58]], "O": [[8.26, 5.085, 7.74], [4.683, 2.605, 7.938], [5.241, 5.376, 7.964], [8.249, 5.956, 2.371], [10.182, 8.058, 2.169], [4.911, 10.535, 7.368], [2.008, 0.525, 8.624], [9.279, 4.565, 0.166], [9.647, 1.525, 5.536], [4.082, 7.916, 7.629], [4.832, 8.561, 10.189], [3.792, 5.81, 10.043], [4.771, 1.148, 5.003], [7.309, 9.129, 2.312], [0.457, 2.795, 7.463], [3.745, 2.19, 0.892], [2.165, 10.769, 0.51], [7.582, 1.335, 3.518], [2.655, 3.443, 9.463], [6.0, 0.712, 1.543], [4.63, 0.232, 10.224], [9.231, 3.227, 2.78], [0.559, 7.377, 5.274], [2.919, 6.903, 4.401], [1.651, 8.917, 9.385], [8.604, 2.627, 8.692], [5.338, 4.315, 5.346], [2.97, 0.81, 2.924], [5.405, 6.716, 2.659], [6.664, 6.05, 10.521], [8.852, 6.843, 4.887], [6.343, 3.292, 10.86], [2.476, 3.602, 4.06], [3.771, 4.661, 2.023], [4.615, 9.73, 1.842], [0.003, 5.697, 2.749], [6.84, 7.832, 8.047], [0.139, 1.721, 10.225], [6.041, 7.113, 5.29], [10.653, 10.264, 0.53], [4.523, 9.438, 4.499], [2.747, 4.578, 6.374], [9.927, 9.777, 5.974], [9.573, 7.639, 10.358], [8.036, 9.942, 10.688], [10.66, 4.186, 5.318], [8.766, 1.557, 0.652], [2.25, 7.324, 1.805], [10.02, 7.649, 7.772], [7.04, 1.7, 6.352], [10.447, 10.456, 8.735], [1.659, 1.194, 5.557], [1.807, 9.385, 3.524], [6.318, 3.673, 2.645], [0.499, 1.848, 2.611], [1.736, 6.338, 8.027], [7.917, 10.618, 8.054], [0.607, 6.135, 10.775], [2.278, 9.668, 6.327], [9.832, 10.735, 3.082], [1.343, 3.842, 1.054], [7.146, 9.799, 5.157], [8.033, 4.2, 5.177]], "Sn": [[8.321, 0.108, 6.152], [7.209, 2.282, 1.59], [3.065, 10.845, 4.786], [5.373, 6.96, 9.203], [9.816, 6.33, 0.995], [2.448, 2.77, 2.288], [1.428, 3.231, 5.725], [9.398, 4.983, 3.895], [3.288, 4.874, 8.235], [9.095, 9.676, 1.529], [0.443, 7.345, 9.226], [0.937, 7.475, 3.316]]}}, "structure_relaxed_by_dft": {"cubic_cell_side_angstrom": 10.938, "positions_angstrom": {"Ga": [[1.351, 2.275, 8.986], [0.915, 10.586, 10.055], [9.891, 7.911, 5.941], [9.626, 1.566, 3.626], [3.828, 0.349, 1.121], [5.269, 1.299, 6.856]], "In": [[10.427, 2.926, 0.909], [3.589, 9.797, 8.834], [3.858, 8.13, 2.865], [9.264, 3.371, 6.842], [6.752, 5.548, 6.404], [2.393, 7.512, 6.368], [5.736, 5.158, 1.248], [0.951, 10.759, 2.211], [3.971, 5.134, 4.155], [5.654, 8.804, 6.408], [2.417, 5.569, 0.65], [4.594, 2.338, 9.94], [0.623, 10.822, 6.949], [7.783, 4.368, 9.608], [6.057, 10.651, 3.485], [9.028, 0.842, 9.59], [8.53, 8.748, 8.85], [6.476, 2.818, 4.601], [6.057, 9.835, 0.293], [7.211, 7.41, 3.558]], "O": [[8.273, 5.08, 7.728], [4.652, 2.615, 7.932], [5.264, 5.362, 7.959], [8.24, 5.947, 2.359], [10.165, 8.048, 2.174], [4.894, 10.521, 7.352], [2.021, 0.537, 8.612], [9.274, 4.553, 0.153], [9.644, 1.526, 5.541], [4.081, 7.896, 7.629], [4.852, 8.559, 10.171], [3.825, 5.796, 10.056], [4.76, 1.146, 4.99], [7.305, 9.135, 2.297], [0.451, 2.808, 7.462], [3.745, 2.205, 0.893], [2.175, 10.762, 0.51], [7.573, 1.326, 3.526], [2.648, 3.464, 9.469], [5.99, 0.723, 1.55], [4.649, 0.238, 10.21], [9.211, 3.228, 2.769], [0.553, 7.358, 5.265], [2.917, 6.894, 4.399], [1.661, 8.915, 9.377], [8.593, 2.618, 8.691], [5.331, 4.306, 5.365], [2.968, 0.812, 2.929], [5.419, 6.745, 2.602], [6.677, 6.048, 10.515], [8.824, 6.832, 4.886], [6.342, 3.287, 10.852], [2.469, 3.592, 4.064], [3.762, 4.666, 2.042], [4.612, 9.719, 1.843], [0.005, 5.688, 2.745], [6.848, 7.808, 8.013], [0.138, 1.709, 10.224], [6.019, 7.096, 5.262], [10.662, 10.239, 0.533], [4.513, 9.425, 4.498], [2.741, 4.578, 6.369], [9.917, 9.775, 5.96], [9.553, 7.641, 10.362], [8.037, 9.945, 10.67], [10.651, 4.174, 5.294], [8.758, 1.535, 0.665], [2.242, 7.32, 1.795], [10.027, 7.653, 7.769], [7.032, 1.7, 6.35], [10.437, 10.446, 8.723], [1.661, 1.196, 5.566], [1.797, 9.381, 3.53], [6.299, 3.678, 2.647], [0.495, 1.85, 2.622], [1.743, 6.326, 8.04], [7.899, 10.605, 8.039], [0.603, 6.132, 10.771], [2.261, 9.65, 6.328], [9.821, 10.724, 3.075], [1.34, 3.834, 1.047], [7.138, 9.778, 5.143], [8.024, 4.185, 5.168]], "Sn": [[8.305, 0.103, 6.139], [7.206, 2.291, 1.597], [3.05, 10.826, 4.788], [5.386, 6.952, 9.194], [9.803, 6.318, 0.99], [2.445, 2.772, 2.287], [1.42, 3.231, 5.721], [9.383, 4.982, 3.89], [3.311, 4.872, 8.228], [9.093, 9.667, 1.521], [0.45, 7.346, 9.227], [0.933, 7.471, 3.309]]}}, "run_times": ["melt and quench on the learned potential PET-MAD-S 1.6 (with VASP's single points, to correct its pressure), 6 runs (101 to 104 atoms): 2,776 to 4,986 s each on 16 vCPUs (AMD EPYC, Intel Xeon).", "r²SCAN+rVV10 relaxation in VASP, 6 runs (101 to 104 atoms): 1,149 to 5,311 s each on 16 vCPUs (AMD EPYC, Intel Xeon).", "r²SCAN response to a field in VASP, 4 runs (101 to 104 atoms): 1,355 to 3,453 s each on 16 vCPUs (AMD EPYC, Intel Xeon).", "r²SCAN+rVV10 force constants in VASP, 4 runs (101 to 104 atoms): 1,309 to 1,972 s each on 16 vCPUs (AMD EPYC, Intel Xeon).", "r²SCAN+rVV10 elastic constants in VASP, 6 runs (101 to 104 atoms): 2,427 to 3,700 s each on 16 vCPUs (AMD EPYC, Intel Xeon).", "HSE06 levels in VASP, 4 runs (101 to 104 atoms): 257 to 385 s each on 16 vCPUs (AMD EPYC, Intel Xeon).", "r²SCAN optical spectrum in VASP, 4 runs (101 to 104 atoms): 1,205 to 2,829 s each on 16 vCPUs (AMD EPYC, Intel Xeon)."]}